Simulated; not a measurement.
{"formula": "NiRuGaAl", "space_group": "Pmmm", "property": "Mössbauer parameters", "of": {"nucleus": "99Ru"}, "method": {"name": "r²SCAN", "program": "dft", "known_error": "In our tests its isomer shifts missed 11 measured ones by 0.06 mm/s on average, of a range of 1.9."}, "notes": ["The parameters are for atoms at rest. Velocities are for the γ ray of 89.4 keV. The coupling is eQVzz, for the excited level's tabulated quadrupole moment Q of +231 mb (Stone, IAEA, INDC(NDS)-0833, 2021).", "The isomer shift is against Ru metal, from the density at the nucleus by a straight line that is fitted to the measured shifts of 11 sites. Four of those are complex ions, which we calculated in salts of our own choice. We haven't compared this nucleus's calculated couplings with measured ones."], "values": {"sites": {"Ru": {"isomer_shift_mm_per_s": -0.51, "quadrupole_coupling_mm_per_s": 0.11, "Vzz_1e21_V_per_m2": 1.44, "asymmetry": 0.38, "Vzz_axis": "along a"}}}, "structure": {"cell": {"a": 3.032, "b": 4.068, "c": 4.091}, "sites": [["Ni", "1a", 0, 0, 0], ["Ru", "1g", 0, 0.5, 0.5], ["Ga", "1f", 0.5, 0.5, 0], ["Al", "1d", 0.5, 0, 0.5]], "relaxed_in": "r²SCAN", "starting_structure": "a calculated one from the Alexandria database"}, "ground_state": {"method": "r²SCAN", "program": "dft", "energy_above_hull_meV_per_atom": 2, "magnetic_order": "none"}, "notes_on_the_results": {"notes": ["By Löwdin's projections, Ru's d orbitals hold 7.68 electrons, and dxy + dx²−y² − (dxz + dyz)/2 − dz² is +0.14, with z along the axis of Vzz. These counts move charge from anions to cations, so they compare only between sites with like neighbours, and to about 0.03 electron. A positive imbalance makes Vzz more positive, but uneven p orbitals, which aren't counted, often outweigh it."]}, "run_times": {"this_property": ["r²SCAN single point with electric field gradients, 2 runs (4 atoms): 13 s (7,448 k-points) and 29 s (19,760 k-points) on 16 vCPUs (AMD EPYC).", "r²SCAN single point (4 atoms, 4,224 k-points): 39 s on 4 vCPUs (AMD EPYC).", "Together these used 14 vCPU-minutes."]}}